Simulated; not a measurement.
{"formula": "Ag2BeSnSe4", "space_group": "I-42m", "property": "quasiparticle band gap", "method": {"name": "G₀W₀ from HSE06 with the DFT code's correction for the incomplete basis, without phonons or spin–orbit coupling, but for the values that name the coupling", "program": "The DFT code, with the basis correction from", "known_error": "In our tests on 27 compounds of Ag, G₀W₀ from HSE06 with the basis correction and the self-energy's diagonal alone missed 14 measured band gaps by 0.3 eV on average (by 11% in the median) and by 0.8 at worst, and was too wide in 13 and too narrow in 1. It lay from 0.01 eV above to 1.25 eV above the 13 measured optical gaps, which excitons can lower, and differed from them by 20% in the median. Spin–orbit coupling was included in 1 of those tests."}, "notes": ["For the gap with spin–orbit coupling, each band edge is moved as the coupling moves it in r²SCAN.", "Coordinates of k are in the reciprocal axes of the conventional cell.", "The remaining notes are on the crystal's structure and ground state.", "The ground state's two gaps alone don't show whether spin–orbit coupling has inverted the bands."], "caution": "Some of these results are doubtful; see the notes after them.", "values": {"band_gap_eV": 1.21, "gap_type": "direct, or nearly so", "valence_top_at": "Γ", "conduction_bottom_at": "Γ", "least_direct_gap_eV": 1.21, "numerical_error_eV": 0.26, "quasiparticle_weight_at_valence_top": 0.76, "quasiparticle_weight_at_conduction_bottom": 0.78, "gap_between_the_same_states_in_HSE06_eV": 0.73, "gap_between_the_same_states_with_bare_exchange_eV": 6.2, "band_gap_with_spin_orbit_eV": 1.15, "least_direct_gap_with_spin_orbit_eV": 1.15}, "structure": {"cell": {"a": 5.52, "c": 12.643}, "sites": [["Ag", "4d", 0, 0.5, 0.25], ["Be", "2a", 0, 0, 0], ["Sn", "2b", 0, 0, 0.5], ["Se", "8i", 0.2254, 0.2254, 0.1116]], "relaxed_in": "r²SCAN+rVV10", "starting_structure": "a calculated one, made by putting other elements into a structure from the Materials Project or the Crystallography Open Database and relaxing it with the learned potential PET-OMat"}, "ground_state": {"method": "r²SCAN+rVV10", "program": "dft", "energy_above_hull_meV_per_atom": 54, "band_gap_eV": 0.16, "band_gap_with_spin_orbit_eV": 0.1, "magnetic_order": "none"}, "notes_on_the_results": {"notes": ["Other k-points, in another valley or along a flat band, lie so near an edge in energy that whether the gap is direct is too close to tell. Taken at face value, the valence band is 0.05 eV lower at a point near k = (0.17, 0.17, 0) than at Γ.", "On 72 k-points, with the screening and the empty bands cut off at 100 eV, G₀W₀'s gap is an unconverged 0.96 eV between the final edge states. Extrapolating the mesh, from 32 and 72 points, changes that by +0.07 eV. The DFT code's own correction for the incomplete basis, taken from two further runs on that finer mesh, one without it and one with it and with the program's own choice of bands and screening cutoff, changes it by +0.18 eV. The numerical error is about ±0.26 eV, mostly from the basis. The basis's share of that error isn't measured for this crystal, but is taken as 40% of the correction, and at least 0.25 eV.", "The compact d levels of Ag converge very slowly with the basis in GW, so where they form a band edge, the gap rests on the DFT code's correction for that basis, and may be off by a few tenths of an eV.", "With the coupling, r²SCAN's least direct gap is 0.12 eV. Its bands are taken not to be inverted, since the states on the gap's two sides don't exchange their weights on the elements.", "As is usual, this G₀W₀ takes only the self-energy's diagonal, and linearises the quasiparticle equation. The weights Z are from the runs without the basis correction.", "The DFT code gives the quasiparticle levels and their correction for the basis, and our own scripts extrapolate them in k-points and interpolate them onto a denser mesh of k-points."]}, "run_times": {"this_property": ["G₀W₀@HSE06 quasiparticle energies with their ground state (8 atoms, 32 k-points, 496 bands, 100 eV screening cutoff): 2.6 min on 4 vCPUs (Intel Xeon).", "G₀W₀@HSE06 quasiparticle energies with their ground state (8 atoms, 72 k-points, 496 bands, 100 eV screening cutoff): 62 s on 16 vCPUs (AMD EPYC).", "r²SCAN+rVV10 single point with band energies, 2 runs (8 atoms, 147 k-points): 9 s (bands at 1 k-point) and 11 s (bands at 17 k-points) on 4 vCPUs (Intel Xeon 6975P-C).", "G₀W₀@HSE06 quasiparticle energies without the basis correction, with their ground state (8 atoms, 72 k-points, 496 bands, 100 eV screening cutoff): 3.0 min on 4 vCPUs (Intel Xeon).", "G₀W₀@HSE06 quasiparticle energies with the basis correction, with their ground state (8 atoms, 72 k-points, 316 bands, 100 eV screening cutoff): 2.0 min on 4 vCPUs (Intel Xeon).", "r²SCAN single point, 2 runs (8 atoms): 7 s (75 k-points) and 14 s (200 k-points) on 4 vCPUs (AMD EPYC).", "r²SCAN single point with band energies, 3 runs (8 atoms, 147 k-points): from 9 s (bands at 3 k-points) to 18 s (bands at 70 k-points) on 4 vCPUs (AMD EPYC), summing to 37 s.", "r²SCAN+SOC single point with band energies, 2 runs (8 atoms, 75 k-points): 33 s (bands at 8 k-points) and 48 s (with a search for the band edges over many further k-points) on 4 vCPUs.", "r²SCAN single point with band energies, 2 runs (8 atoms): 6 s (75 k-points, bands at 8 k-points) and 9 s (147 k-points, bands at 1 k-point) on 4 vCPUs (Intel Xeon).", "Together these used 59 vCPU-minutes."]}}